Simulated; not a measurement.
{"formula": "Co2MnSi", "space_group": "Fm-3m", "property": "relaxed structure and ground state", "method": {"name": "r²SCAN", "program": "VASP 6.6.1", "in_general": "The crystal is relaxed with density functional theory in VASP, a plane-wave PAW code, using r²SCAN, a meta-GGA functional, with spin. DFT starts from a learned potential's guess (PET-MAD or PET-OMat) where that lies near the starting structure, and from the starting structure too where the guess goes far. A few collinear magnetic orders are tried wherever a moment survives, and the relaxation keeps the starting symmetry unless such an order lowers it. All this is at 0 K, for perfectly ordered crystals, without zero-point energy, spin–orbit coupling, a Hubbard U or long-range dispersion forces. VASP gives the energies, forces and stresses, and our own optimiser moves the atoms and the cell, with the stress corrected for the finite cutoff.", "caveats": ["r²SCAN puts the magnetic metals Cr, Fe and Co too low in energy beside many of their compounds, so one that has been made can seem unstable, most of all where that element is among its competing phases. In our tests, the formation energies of CoSb, Co₂P, Zr₂Co, HfCo₂, FeGe, FeSi and Cr₃Si lay about 0.1 to 0.2 eV per atom above measured ones, but those of Pt's alloys with Cr or Fe (CrPt₃, FePt, FePt₃ and Fe₃Pt) lay about as far below."]}, "notes": ["r²SCAN puts the magnetic metals Cr, Fe and Co too low in energy beside many of their compounds, so one that has been made can seem unstable, most of all where that element is among its competing phases. In our tests, the formation energies of CoSb, Co₂P, Zr₂Co, HfCo₂, FeGe, FeSi and Cr₃Si lay about 0.1 to 0.2 eV per atom above measured ones, but those of Pt's alloys with Cr or Fe (CrPt₃, FePt, FePt₃ and Fe₃Pt) lay about as far below."], "structure": {"cell": {"a": 5.582}, "sites": [["Co", "8c", 0.25, 0.25, 0.25], ["Mn", "4a", 0, 0, 0], ["Si", "4b", 0.5, 0.5, 0.5]], "relaxed_in": "r²SCAN", "starting_structure": "a calculated one from the Materials Project", "before_relaxation": {"space_group": "Fm-3m", "cell": {"a": 5.585}, "sites": [["Co", "8c", 0.25, 0.25, 0.25], ["Mn", "4a", 0, 0, 0], ["Si", "4b", 0.5, 0.5, 0.5]]}}, "values": {"volume_Å3_per_atom": 10.87, "density_g_per_cm3": 7.67, "formation_energy_eV_per_atom": -0.488, "cohesive_energy_eV_per_atom": 4.81, "band_gap_eV": 0.0, "magnetic_order": "ferromagnetic", "net_spin_moment_μB_per_formula_unit": 5.0, "largest_atomic_spin_moment_μB": 3.08}, "notes_on_the_results": {"notes": ["Relaxed Co₂MnSi: space group Fm-3m, 4 atoms in the primitive cell, 10.87 Å³ per atom, 7.67 g/cm³", "Neighbours: Co has 4 Mn at 2.42 Å, 4 Si at 2.42 Å and 6 Co at 2.79 Å. Mn has 8 Co at 2.42 Å and 6 Si at 2.79 Å. Si has 8 Co at 2.42 Å and 6 Mn at 2.79 Å. The shortest Mn–Mn distance is 3.95 Å and Si–Si 3.95 Å.", "Formation energy: −0.488 eV per atom, from ferromagnetic fcc Co (space group Fm-3m, lower in r²SCAN than its usual form), antiferromagnetic δ-Mn (space group Im-3m, lower in r²SCAN than its usual form) and Si (space group Fd-3m).", "Cohesive energy: 4.81 eV per atom, from free atoms. The elements' own are Co 4.70, Mn 3.23, Si 4.67. These all leave out spin–orbit coupling, which usually lowers a free atom's energy more than a bound one's, and so would probably lower the crystal's cohesive energy by up to about 0.05 eV per atom.", "Magnetism: ferromagnetic, with a net moment of 5.00 μB per formula unit (μ₀M = 1.340 T). The moments within atomic spheres, whose radii are about 0.4 of each atom's shortest bond and so grow with it, are Co 1.09, Mn 3.08, Si −0.07 μB.", "This is the lowest state found from eight collinear starts. On the structure relaxed from parallel spins, rougher runs with fewer k-points give the states these energies in meV per Co or Mn atom, by the share of pairs that are opposed: parallel, 0; 1/4 of Co–Mn at 2.42 Å and 1/3 of Co–Co at 2.79 Å, +150; 1/4 of Co–Mn at 2.42 Å and half of Co–Co at 2.79 Å, +189. With each relaxed and with the full k-points, the best other state of short period lies 181 meV per Co or Mn atom higher. An order that turns over less often, as with two layers up and two down, or unevenly, as with one spin in four, lies closer to parallel spins, at +150 meV per Co or Mn atom in the rougher runs, but isn't counted as the best other state. The list leaves out further states, from +216 up.", "Band gap (r²SCAN): none, so it is a metal. The density of states at the Fermi level, averaged over about 0.1 eV, is 0.27 per eV per atom. Its spin polarisation is 100%, in favour of the majority spin. It is a half-metal: the minority spin has a gap of 1.68 eV, with the Fermi level 0.23 eV above the gap's lower edge."]}, "run_times": {"this_calculation": ["VASP, r²SCAN single point, 8 runs (spin-polarised, light settings): from 42 s (4 atoms, 5×5×5 k-mesh) to 45 min (8 atoms, 256 k-points) on 4 vCPUs (AMD EPYC), summing to 80 min.", "VASP, r²SCAN single point, 2 runs (spin-polarised): 3.5 min (8 atoms, 500 k-points) and 11 min (16 atoms, 128 k-points, light settings) on 16 vCPUs (AMD EPYC).", "The learned potential PET-OMat, finite-difference Hessian to precondition DFT's relaxation, 4 runs: from 9 s (4 atoms) to 11 s (8 atoms) on 4 vCPUs (AMD EPYC), summing to 41 s.", "VASP, r²SCAN relaxation (4 atoms, 432 k-points, spin-polarised, 2 steps): 2.2 min on 4 vCPUs (AMD EPYC).", "VASP, r²SCAN relaxation, 3 runs (spin-polarised): from 3.6 min (4 atoms, 14×14×14 k-mesh, 2 steps) to 10 min (8 atoms, 256 k-points, 3 steps) on 16 vCPUs (AMD EPYC), summing to 21 min.", "VASP, r²SCAN single point with band energies (4 atoms, 14×14×14 k-mesh, bands at 108 k-points, spin-polarised): 1.9 min on 16 vCPUs (AMD EPYC).", "Together these used 16 vCPU-hours."]}}